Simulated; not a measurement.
{"formula": "Cd[B(OH)4]2·2H2O", "space_group": "P2/c", "property": "band gap", "method": {"name": "HSE06, without phonons or spin–orbit coupling, but for the values that name the coupling", "program": "dft"}, "structure": {"cell": {"a": 7.73, "b": 6.457, "c": 7.932, "beta": 106.07}, "sites": [["Cd", "2e", 0, 0.0291, 0.25], ["H", "4g", 0.0932, 0.3391, 0.0087], ["H", "4g", 0.2145, 0.4774, 0.2476], ["H", "4g", 0.3448, 0.1598, 0.8085], ["H", "4g", 0.344, 0.2244, 0.4103], ["H", "4g", 0.3775, 0.3295, 0.0811], ["H", "4g", 0.382, 0.0893, 0.1008], ["B", "4g", 0.1825, 0.2726, 0.573], ["O", "4g", 0.0109, 0.2261, 0.9551], ["O", "4g", 0.2157, 0.2532, 0.3994], ["O", "4g", 0.2342, 0.4821, 0.6359], ["O", "4g", 0.2777, 0.1095, 0.6924], ["O", "4g", 0.4293, 0.2041, 0.0443]], "relaxed_in": "r²SCAN+rVV10", "starting_structure": "a guess, made by putting other elements into another crystal's structure, and relaxing or resizing it with learned potentials"}, "values": {"band_gap_eV": 6.5, "gap_type": "direct", "valence_top_at": "Γ", "conduction_bottom_at": "Γ", "least_direct_gap_eV": 6.5, "band_gap_with_spin_orbit_eV": 6.5}, "ground_state": {"method": "r²SCAN+rVV10", "program": "dft", "energy_above_hull_meV_per_atom": 0, "band_gap_eV": 5.15, "magnetic_order": "none"}, "notes_on_the_results": {"notes": ["Spin–orbit coupling doesn't change the gap in r²SCAN on this structure, and so is taken not to change HSE06's."], "on_the_method": {"known_error": "In our tests on 19 crystals other than halides to which it gave over 6 eV, HSE06 missed the measured gap, mostly an edge of absorption, by 0.65 eV on average, and was usually too narrow."}}, "run_times": {"this_property": ["HSE06 single point with band energies (50 atoms, 18 k-points, bands at 7 k-points): 43 s on 16 vCPUs (Intel Xeon).", "r²SCAN single point (50 atoms, 24 k-points): 19 s on 4 vCPUs (Intel Xeon).", "r²SCAN single point (50 atoms, 96 k-points): 24 s on 16 vCPUs (Intel Xeon).", "r²SCAN single point with band energies, 3 runs (50 atoms, 24 k-points): from 6 s (bands at 10 k-points) to 39 s (bands at 84 k-points) on 16 vCPUs, summing to 56 s.", "r²SCAN+SOC single point with band energies (50 atoms, 24 k-points, with a search for the band edges over many further k-points): 16 s on 16 vCPUs (Intel Xeon).", "Together these used 38 vCPU-minutes.", "Of these, the runs added for a study of the band edges with spin–orbit coupling (methods run: r²SCAN, r²SCAN+SOC) used 27 vCPU-minutes.", "A calculation may also rest on runs that weren't added for it."]}}